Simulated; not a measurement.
{"formula": "NbV3Ru2", "space_group": "Cmmm", "property": "electric field gradients and quadrupole couplings", "method": {"name": "r²SCAN", "program": "dft", "known_error": "In our tests on 74 crystals, 83 quadrupole couplings of various elements lay typically 10% from the measured ones, and within 25% four times in five, though small ones can be far off."}, "notes": ["The gradients are for atoms at rest. Vzz is the tensor's principal value of largest size. A coupling is the size of eQVzz/h, for the isotope's tabulated quadrupole moment Q (Stone, IAEA, INDC(NDS)-0833, 2021). A site's number counts its element's sites in the structure's order."], "caution": "Some of these results are doubtful; see the notes after them.", "values": {"sites": {"Nb": {"Vzz_1e21_V_per_m2": -4.99, "asymmetry": 0.55, "Vzz_axis": "along c", "isotope": "93Nb", "quadrupole_coupling_size_MHz": 38.6, "highest_NQR_line_MHz": 6.27}, "V1": {"Vzz_1e21_V_per_m2": 0.46, "asymmetry": 0.93, "isotope": "51V", "quadrupole_coupling_size_MHz": 0.574, "highest_NQR_line_MHz": 0.112}, "V2": {"Vzz_1e21_V_per_m2": 0.63, "asymmetry": 0.79, "isotope": "51V", "quadrupole_coupling_size_MHz": 0.798, "highest_NQR_line_MHz": 0.16}, "Ru": {"Vzz_1e21_V_per_m2": 4.23, "asymmetry": 0.17, "isotope": "101Ru", "quadrupole_coupling_size_MHz": 47.1, "highest_NQR_line_MHz": 14.0}}}, "structure": {"cell": {"a": 4.29, "b": 12.955, "c": 3.017}, "sites": [["Nb", "2a", 0, 0, 0], ["V", "2c", 0.5, 0, 0.5], ["V", "4j", 0, 0.1688, 0.5], ["Ru", "4i", 0, 0.3303, 0]], "relaxed_in": "r²SCAN", "starting_structure": "a calculated one from the Alexandria database"}, "ground_state": {"method": "r²SCAN", "program": "dft", "energy_above_hull_meV_per_atom": 58, "magnetic_order": "none"}, "notes_on_the_results": {"notes": ["By Löwdin's projections, Nb's d orbitals hold 4.59 electrons, and dxy + dx²−y² − (dxz + dyz)/2 − dz² is −0.04, with z along the axis of Vzz. These counts move charge from anions to cations, so they compare only between sites with like neighbours, and to about 0.03 electron. A positive imbalance makes Vzz more positive, but uneven p orbitals, which aren't counted, often outweigh it.", "At V1, V2 and Ru, a coarser mesh of k-points may change the gradient by up to a quarter, or by 0.04 × 10²¹ V/m² where it is small.", "Where the asymmetry is near 1, Vzz's sign and axis say little."]}, "run_times": {"this_property": ["r²SCAN single point with electric field gradients (6 atoms, 4,800 k-points): 21 s on 16 vCPUs (AMD EPYC).", "r²SCAN single point with electric field gradients (6 atoms, 2,100 k-points): 31 s on 4 vCPUs (AMD EPYC).", "r²SCAN single point (6 atoms, 1,080 k-points): 23 s on 4 vCPUs (AMD EPYC).", "Together these used 9.2 vCPU-minutes."]}}